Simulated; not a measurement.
{"formula": "HfTa3V8", "space_group": "P3m1", "property": "electric field gradients and quadrupole couplings", "method": {"name": "r²SCAN", "program": "dft", "known_error": "In our tests on 74 crystals, 83 quadrupole couplings of various elements lay typically 10% from the measured ones, and within 25% four times in five, though small ones can be far off."}, "notes": ["The gradients are for atoms at rest. Vzz is the tensor's principal value of largest size. A coupling is the size of eQVzz/h, for the isotope's tabulated quadrupole moment Q (Stone, IAEA, INDC(NDS)-0833, 2021). A site's number counts its element's sites in the structure's order.", "Spin–orbit coupling is left out, which can move the gradients at and beside Hf and Ta. In our tests it moved some heavy elements' by next to nothing, and Bi's in Bi₂Se₃ by over half."], "caution": "Some of these results are doubtful; see the notes after them.", "values": {"sites": {"Hf": {"Vzz_1e21_V_per_m2": 3.65, "asymmetry": 0.0, "isotope": "177Hf", "quadrupole_coupling_size_MHz": 297, "highest_NQR_line_MHz": 63.7}, "Ta1": {"Vzz_1e21_V_per_m2": 4.8, "asymmetry": 0.0, "isotope": "181Ta", "quadrupole_coupling_size_MHz": 368, "highest_NQR_line_MHz": 78.9}, "Ta2": {"Vzz_1e21_V_per_m2": 1.86, "asymmetry": 0.0, "isotope": "181Ta", "quadrupole_coupling_size_MHz": 143, "highest_NQR_line_MHz": 30.6}, "Ta3": {"Vzz_1e21_V_per_m2": 1.34, "asymmetry": 0.0, "isotope": "181Ta", "quadrupole_coupling_size_MHz": 103, "highest_NQR_line_MHz": 22.0}, "V1": {"Vzz_1e21_V_per_m2": 7.14, "asymmetry": 0.0, "Vzz_axis": "along c", "isotope": "51V", "quadrupole_coupling_size_MHz": 8.98, "highest_NQR_line_MHz": 1.92}, "V2": {"Vzz_1e21_V_per_m2": 4.84, "asymmetry": 0.0, "Vzz_axis": "along c", "isotope": "51V", "quadrupole_coupling_size_MHz": 6.08, "highest_NQR_line_MHz": 1.3}, "V3": {"Vzz_1e21_V_per_m2": 2.12, "asymmetry": 0.66, "Vzz_axis": "at 30° to its shortest bond (to V)", "isotope": "51V", "quadrupole_coupling_size_MHz": 2.67, "highest_NQR_line_MHz": 0.546}, "V4": {"Vzz_1e21_V_per_m2": -2.84, "asymmetry": 0.73, "Vzz_axis": "at right angles to c", "isotope": "51V", "quadrupole_coupling_size_MHz": 3.57, "highest_NQR_line_MHz": 0.722}}}, "structure": {"cell": {"a": 5.087, "c": 8.129}, "sites": [["Hf", "1a", 0, 0, 0], ["Ta", "1a", 0, 0, 0.3787], ["Ta", "1b", "1/3", "2/3", 0.4998], ["Ta", "1b", "1/3", "2/3", 0.8712], ["V", "1c", "2/3", "1/3", 0.4378], ["V", "1c", "2/3", "1/3", 0.9368], ["V", "3d", 0.4964, 0.5036, 0.1907], ["V", "3d", 0.8363, 0.1637, 0.6833]], "relaxed_in": "r²SCAN", "starting_structure": "a calculated one from the Open Quantum Materials Database"}, "ground_state": {"method": "r²SCAN", "program": "dft", "energy_above_hull_meV_per_atom": 16, "magnetic_order": "none"}, "notes_on_the_results": {"notes": ["By Löwdin's projections, V1's d orbitals hold 4.05 electrons, and dxy + dx²−y² − (dxz + dyz)/2 − dz² is −0.26, with z along the axis of Vzz; V2's d orbitals hold 4.03 electrons, and dxy + dx²−y² − (dxz + dyz)/2 − dz² is −0.20, with z along the axis of Vzz; V4's d orbitals hold 4.02 electrons, and dxy + dx²−y² − (dxz + dyz)/2 − dz² is +0.06, with z along the axis of Vzz. These counts move charge from anions to cations, so they compare only between sites with like neighbours, and to about 0.03 electron. A positive imbalance makes Vzz more positive, but uneven p orbitals, which aren't counted, often outweigh it.", "At Hf, Ta1, Ta2 and Ta3, a coarser mesh of k-points may change the gradient by up to a quarter, or by 0.04 × 10²¹ V/m² where it is small."]}, "run_times": {"this_property": ["r²SCAN single point with electric field gradients (12 atoms, 1,352 k-points): 40 s on 16 vCPUs (AMD EPYC).", "r²SCAN single point with electric field gradients (12 atoms, 600 k-points): 57 s on 4 vCPUs (AMD EPYC).", "r²SCAN single point (12 atoms, 600 k-points): 72 s on 4 vCPUs (AMD EPYC).", "Together these used 19 vCPU-minutes."]}}